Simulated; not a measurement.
{"formula": "PdSe2", "space_group": "Pbca", "property": "the optical frequencies, with the atoms that move in each", "method": {"name": "lattice dynamics at Γ, starting from the crystal as relaxed in HSEsol", "program": "our DFT code", "run_in": "HSEsol", "as_run": ["Our DFT code calculated the vibrations at Γ by perturbation theory in HSEsol, for the relaxed crystal. The force constants come from a coarser k-mesh than usual, and are corrected by the change that r²SCAN shows between the two."], "in_general": "The harmonic frequencies at the zone centre of the primitive cell are calculated in the ground state's own method and magnetic order, for a metal or an insulator. They leave out the longitudinal shift, anharmonicity and the rest of the zone, so they can't show that a crystal is stable. Against 15 or more crystals' measurements, r²SCAN's and HSE06's highest frequency was typically 2 or 3% off, more if soft. Our DFT code gives the force constants, or VASP the forces on displaced atoms, from which our own scripts take them. The scripts impose the crystal's symmetry and the acoustic sum rule, and find the modes."}, "notes": ["Our DFT code calculated the vibrations at Γ by perturbation theory in HSEsol, for the relaxed crystal. The force constants come from a coarser k-mesh than usual, and are corrected by the change that r²SCAN shows between the two."], "caution": "Some of these results are doubtful; see the notes after them.", "values": {"lowest_optical_vibration_at_Γ_in_cm⁻¹": 17, "highest_vibration_at_Γ_without_the_longitudinal_shift_in_cm⁻¹": 288}, "structure": {"cell": {"a": 5.68, "b": 5.817, "c": 8.078}, "sites": [["Pd", "4a", 0, 0, 0], ["Se", "8c", 0.1111, 0.1186, 0.411]], "relaxed_in": "HSEsol", "starting_structure": "a measured one from the Crystallography Open Database"}, "notes_on_the_results": {"notes": ["Optical vibrations at Γ in cm⁻¹, each with the element that has the largest share of its kinetic energy: 17 (59% Se), 24 (59% Se), 36 (57% Pd), 82 (90% Pd), 84 (92% Pd), 103 (95% Se), 104 (97% Se), 125 (63% Se), 126 (51% Pd), 131 (57% Se), 135 (59% Se), 138 (58% Se), 139 (57% Se), 152 (100% Se), 154 (100% Se), 154 (100% Se), 155 (100% Se), 219 (100% Se), 220 (100% Se), 225 (66% Pd), 226 (65% Pd), 235 (100% Se), 237 (100% Se), 239 (67% Pd), 239 (67% Pd), 268 (58% Pd), 270 (57% Pd), 274 (57% Pd), 274 (57% Pd), 278 (100% Se), 279 (100% Se), 288 (100% Se), 288 (100% Se). In a polar crystal these are the transverse frequencies.", "The lowest frequency is too near zero to tell whether the crystal would distort, since for such a vibration a real one under 20 cm⁻¹ can't be told from an imaginary one.", "Each element's frequency in cm⁻¹, if one of its atoms moved in every primitive cell, all in step, with the other atoms held, as a root mean square over sites and directions: Pd 176 and Se 194. The root mean square of all the frequencies at Γ, with the three acoustic ones as zero, is 188 cm⁻¹."], "on_the_method": {"caveats": ["The lowest frequency is too near zero to tell whether the crystal would distort, since for such a vibration a real one under 20 cm⁻¹ can't be told from an imaginary one."]}}, "run_times": {"this_calculation": ["Our DFT code, HSEsol DFPT Γ-point phonons with their ground state (12 atoms, 18 k-points): 9.0 min on 16 vCPUs (AMD EPYC).", "Our DFT code, r²SCAN DFPT Γ-point phonons with their ground state, 2 runs (12 atoms): 54 s (18 k-points) and 4.6 min (96 k-points) on 16 vCPUs (AMD EPYC).", "Together these used 3.9 vCPU-hours."]}}